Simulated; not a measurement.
{"formula": "Ca4AsS2Cl", "space_group": "I4/mmm", "property": "band gap", "method": {"name": "HSE06, without phonons or spin–orbit coupling, but for the values that name the coupling", "program": "dft", "known_error": "In our tests on 150 semiconductors to which it gave 1 to 4 eV, HSE06 missed the measured gap by 0.3 eV on average, and was up to about 1 eV too narrow in ionic ones."}, "notes": ["In our tests on 16 gaps under 4 eV, HSE06 with the coupling was 0.2 eV narrower than measured on average, and it can be 1 eV narrower in an ionic crystal.", "Coordinates of k are in the reciprocal axes of the conventional cell."], "structure": {"cell": {"a": 5.771, "c": 11.702}, "sites": [["Ca", "4c", 0, 0.5, 0], ["Ca", "4e", 0, 0, 0.2403], ["As", "2a", 0, 0, 0], ["S", "4d", 0, 0.5, 0.25], ["Cl", "2b", 0, 0, 0.5]], "relaxed_in": "r²SCAN", "starting_structure": "a calculated one from the Alexandria database"}, "values": {"band_gap_eV": 2.23, "gap_type": "indirect, but nearly direct", "valence_top_at": "zone-boundary point k = (0, 0, 1)", "conduction_bottom_at": "Γ", "least_direct_gap_eV": 2.25, "least_direct_gap_at": "zone-boundary point k = (0, 0, 1)", "band_gap_with_spin_orbit_eV": 2.17}, "ground_state": {"method": "r²SCAN", "program": "dft", "energy_above_hull_meV_per_atom": 20, "band_gap_eV": 1.73, "magnetic_order": "none"}, "notes_on_the_results": {"notes": ["The gap with spin–orbit coupling is HSE06's, less the 0.06 eV that the coupling takes from the gap in r²SCAN on this structure."]}, "run_times": {"this_property": ["HSE06 single point with band energies (8 atoms, 75 k-points, bands at 3 k-points): 16 s on 16 vCPUs (Intel Xeon).", "r²SCAN+SOC single point with band energies (8 atoms, 75 k-points, with a search for the band edges over many further k-points): 13 s on 16 vCPUs (Intel Xeon).", "Together these used 7.7 vCPU-minutes.", "Of these, the runs added for a study of the band edges with spin–orbit coupling (methods run: r²SCAN+SOC) used 3.5 vCPU-minutes.", "A calculation may also rest on runs that weren't added for it."]}}